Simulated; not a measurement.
{"formula": "Tm6FeSb2", "space_group": "P-62m", "property": "magnetic moments under pressure", "method": {"name": "r²SCAN+rVV10, from cells of slightly less and more volume with the shape and atoms relaxed, at 0 K", "program": "our DFT code", "known_error": "In our tests of r²SCAN on three strongly magnetic metals, the net moment's fall with pressure was within 12% of the measured one in two of them, but three times too small in YFe₂, and in 29 crystals whose d ln m/d ln V was 1 or more, another meta-GGA found no magnetic order in half, and typically differed by a factor of two in the rest; none of those tests used our PAW files with 4f in the core."}, "notes": ["The values leave out spin–orbit coupling.", "The remaining notes are on the crystal's structure and ground state.", "Tm is calculated as trivalent, with its 4f electrons held in the core, so their moment and levels are left out. Its PAW file is pslibrary's, regenerated with an added f projector that was set by agreement with VASP.", "The ground state's values with spin–orbit coupling are our DFT code's without it, plus the changes that VASP finds in r²SCAN, since our DFT code can't add it with our PAW files that hold 4f electrons in the core.", "r²SCAN+rVV10 can give a metal moments that are too large, or that the real one lacks, and can choose the wrong order."], "values": {"log_moment_slope_with_log_volume": null, "hydrostatic_bulk_modulus_GPa": 68.5}, "structure": {"cell": {"a": 8.023, "c": 4.097}, "sites": [["Tm", "3f", 0.3967, 0, 0], ["Tm", "3g", 0.763, 0, 0.5], ["Fe", "1a", 0, 0, 0], ["Sb", "2d", "1/3", "2/3", 0.5]], "relaxed_in": "r²SCAN+rVV10", "starting_structure": "a measured one from the Crystallography Open Database"}, "ground_state": {"method": "r²SCAN+rVV10", "program": "our DFT code", "energy_above_hull_meV_per_atom": 0, "magnetic_order_without_4f_moments": "ferromagnetic"}, "notes_on_the_results": {"notes": ["With 2% less and more volume (steps of 0.02 in ln V), and the shape and atoms relaxed, in the same magnetic order, the pressure changes by +1.42 and −1.32 GPa, which is a bulk modulus of 68.5 GPa. Each 1% of volume changes a by 0.28% and c by 0.44%.", "The remaining notes are on the crystal's structure and ground state.", "Its lanthanide's own metal may have a lower magnetic order or stacking than we have counted, which could raise the energy above the hull slightly."]}, "run_times": {"this_property": ["Our DFT code, r²SCAN+rVV10 relaxation in a fixed cell, 5 runs (9 atoms, 432 k-points, spin-polarised): from 51 s to 60 s (both of those: 3 steps) on 16 vCPUs (AMD EPYC), summing to 4.5 min."]}}